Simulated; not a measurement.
{"formula": "BaSrMnWO6", "space_group": "F-43m", "property": "electronic permittivity and Born charges", "method": {"name": "HSE06 perturbation theory, with the ions held, on the structure from r²SCAN+U (U = 1.7 eV on Mn and 3 eV on W), in its magnetic order and averaged over that order's domains", "program": "dft", "known_error": "In our tests of HSE06 on 15 magnetic insulators, beside four in which it gave no value or didn't finish, the electronic permittivity was typically 6% from the measured one, and no crystal's mean error was much over 10%, except in two compounds of Eu, whose values were 20 and 51% too high."}, "notes": ["The indices and the reflectance, at normal incidence, hold well below the gap and above the vibrations, and the polarisability is by Clausius and Mossotti's relation.", "Tensors have x along a and y in the plane of a and b, and a Born tensor is that of the atom at its site's listed position, with a row for each direction of the field.", "The values leave out spin–orbit coupling.", "The remaining notes are on the crystal's structure and ground state.", "In our tests on oxides of divalent Mn or Ni, the gap in r²SCAN with a U was mostly too narrow, by up to 1.8 eV.", "r²SCAN+U can choose the wrong magnetic order, or give one to a crystal that really has none."], "caution": "Some of these results are doubtful; see the notes after them.", "structure": {"cell": {"a": 8.142}, "sites": [["Ba", "4a", 0, 0, 0], ["Sr", "4b", 0.5, 0.5, 0.5], ["Mn", "4c", 0.25, 0.25, 0.25], ["W", "4d", 0.75, 0.75, 0.75], ["O", "24g", 0.5141, 0.25, 0.25]], "relaxed_in": "r²SCAN+U (U = 1.7 eV on Mn and 3 eV on W)", "starting_structure": "a calculated one from the Materials Project"}, "values": {"electronic_permittivity": 4.31, "refractive_index": 2.08, "principal_refractive_indices": [2.077, 2.077, 2.077], "birefringence": 0.0, "reflectance_below_the_gap": 0.122, "electronic_polarisability_Å3_per_formula_unit": 16.9, "electronic_permittivity_tensor": [[4.31, 0, 0], [0, 4.31, 0], [0, 0, 4.31]], "born_charges_e": [{"site": "Ba", "mean": 2.78}, {"site": "Sr", "mean": 2.62}, {"site": "Mn", "mean": 3.03}, {"site": "W", "mean": 7.37}, {"site": "O", "mean": -2.63, "tensor": [[-4.27, 0, 0], [0, -1.82, 0.09], [0, 0.09, -1.82]]}]}, "ground_state": {"method": "r²SCAN+U", "program": "dft", "energy_above_hull_meV_per_atom": 19, "magnetic_order": "antiferromagnetic"}, "notes_on_the_results": {"notes": ["The structure's stability wasn't tested in HSE06. In r²SCAN+U a vibration at Γ is imaginary, at 113i cm⁻¹."]}, "run_times": {"this_property": ["HSE06 single point (20 atoms, 25 k-points, spin-polarised): 45 s on 16 vCPUs (AMD EPYC).", "HSE06 DFPT permittivity and Born charges with their ground state (20 atoms, 25 k-points, further k-points of its own for the field's response, spin-polarised): 4.4 min on 32 vCPUs (AMD EPYC).", "Together these used 2.5 vCPU-hours."]}}